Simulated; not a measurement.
{"property": "binding of a point defect to a dislocation", "host": "GaP", "host_structure": "zinc-blende", "dislocation": "90° Shockley partial", "burgers_vector": "1/6⟨112⟩, 2.23 Å long", "line": "⟨110⟩", "glide_plane": "{111}", "core": "P core", "form": "glide set, with the double-period reconstruction", "defect": "Ga vacancy", "series": ["Substitutes for Ga, and its vacancy, at the 90° Shockley partial (P core; double period) in GaP, by defect", "Ga vacancy at the dislocations of GaP, by dislocation"], "definition": "The defect's energy in the perfect crystal less that at its best place found at the core, each over the same cell without it, so that a positive value means attraction. The defect is defined by the atoms added and removed, and may take any shape. The main value has the Fermi level at the middle of each method's own gap, and on each side the charge that HSE06 makes stable there, among those found. The cores' own bands keep their filling.", "cell": "A periodic cell of 576 atoms, 15.4 Å long along the line, has two straight dislocations of opposite sign, joined by a ribbon of intrinsic stacking fault. Each lies 19 Å from the nearest other, and the cell was strained to cancel its mean stress, except along the line. The two cores are chemically unlike, and can carry opposite charges, which shifts each one's electrostatic potential. One dislocation takes the defect.", "method": "Plane-wave PAW DFT in our DFT code, at 0 K, with no vibrations or spin–orbit coupling. Every run has a cutoff of 330 eV (the middle of its fade, and below the program's default for many elements) and Gaussian smearing of 0.01 eV. r²SCAN relaxed the structures, at its own lattice. The values in HSE06 and a dielectric-dependent r²SCAN hybrid (10.7% exact exchange, which is 1/ε∞ in r²SCAN) are single points on those. Each supercell's energy follows our DFT code's search for lower electronic states, magnetic ones included. The reference is a perfect supercell of 576 atoms with the same length along the line. Forces are under 0.02 eV/Å, at the k-point (¼, ¼, ¼). Charged cells have Kumagai and Oba's correction, with r²SCAN's static permittivity (a mean of 11.4), and the two cells are aligned by the potential at the atoms farthest from the cores. A charge counts only where our own test finds its carriers bound to the defect, and not spread through the cell or along a core. A carrier that only a hybrid's own relaxation would trap is missed.", "search": "At the core the learned potential PET-MAD made 65 relaxations, from unlike sites and from random leaps. At each charge of the main search another learned potential relaxed 45 starts. In 152 more in all, a neighbour had filled the vacancy. DFT relaxed 33 structures: the lowest of those and some sites picked for their strain or bonding, and at other charges its own lowest and some with a bond opened. The perfect crystal was searched likewise, with 22 in DFT.", "known_errors": "This kind of calculation missed its small check against measurements. In Si, r²SCAN binds neutral O 44% and neutral B 90% more strongly than measured, and neutral Au 53% more weakly, though measurements average over sites. A weaker check of sites, mostly against images of nitride alloys, passed with 9 of 10: in eight cases in GaN, AlN and diamond (four from one experiment) r²SCAN puts the solute on the observed side of the core, as its size alone would, and in GaN it picks the dislocation that gathers more Al, but not the one that gathers more Mg. Binding energies in other hosts, and the charge levels, are unchecked. In 15 repeats, a cell with 1.8 times the atoms changed r²SCAN's binding by 0.025 eV (3%) on average, and by up to 0.08 eV (20%) for a charged dopant in GaAs. In 5, a longer line changed it by 0.016 eV (1%) on average. In 29 random cases, two searches from different seeds, one twice as wide and neither with exchanges of atoms, gave main values within 0.05 eV in 25. For a vacancy and an interstitial in SiC they differed by 0.6 and 0.7 eV (19 and 66%). In 6 cases the energy at some charge differed by over 0.1 eV, so the other charges and the levels are less sure. On 67 bindings in 14 semiconductors, r²SCAN in VASP differed by 0.024 eV (2%) on average, and at most by 0.18 eV (43%), for Cu in InP. That leaves out five in which VASP ended in another spin state, and those in which it gave no value. In 58 tests of r²SCAN, PBEsol and RPBE on small cells, these settings gave forces within 0.5% of those at 600 eV with the default cores.", "doubts": ["A charged defect's binding here includes the electrostatic potential of a charged line, which depends on the distance to the other core, and in a real crystal on its screening.", "Some of these results are doubtful; see the notes after them."], "charge": {"at_the_core": -1, "in_the_perfect_crystal": -2}, "binding_energy_eV": {"r²SCAN": 2.05, "HSE06": 2.35, "dielectric-dependent r²SCAN hybrid": 2.16}, "agreement": "All find attraction. They span 0.30 eV, or 14% of their mean size.", "by_charge": {"+3": {"r²SCAN at the core": "leaves holes in a band", "r²SCAN in the perfect crystal": "1 P + 3 Ga at 2.30–2.83 Å from the defect's middle, 0.0 μB"}, "+2": {"r²SCAN at the core": "not calculated", "r²SCAN in the perfect crystal": "1 P + 3 Ga at 2.32–2.56 Å from the defect's middle, 1.0 μB"}, "+1": {"r²SCAN at the core": "1 Ga + 2 P at 2.07–2.51 Å from the defect's middle, 0.0 μB, but not stable while the clean core is neutral, so the core itself may hold these carriers", "r²SCAN in the perfect crystal": "2 Ga + 1 P at 1.96–2.37 Å from the defect's middle, 0.0 μB"}, "0": {"r²SCAN at the core": "leaves holes in a band", "r²SCAN in the perfect crystal": "3 Ga + 1 P at 1.92–2.35 Å from the defect's middle, 1.0 μB"}, "−1": {"r²SCAN at the core": "2 P + 2 Ga at 1.90–2.46 Å from the defect's middle, 0.0 μB", "r²SCAN in the perfect crystal": "4 P at 2.20–2.24 Å from the defect's middle, 0.0 μB", "binding_eV": {"r²SCAN": 2.39, "HSE06": 2.73}}, "−2": {"r²SCAN at the core": "4 P at 2.07–2.47 Å from the defect's middle, 1.0 μB", "r²SCAN in the perfect crystal": "4 P at 2.15–2.33 Å from the defect's middle, 1.0 μB", "binding_eV": {"r²SCAN": 1.99}}, "−3": {"r²SCAN at the core": "4 P at 2.07–2.46 Å from the defect's middle, 0.0 μB", "r²SCAN in the perfect crystal": "4 P at 2.14–2.15 Å from the defect's middle, 0.0 μB", "binding_eV": {"r²SCAN": 2.19, "HSE06": 2.26}}}, "charge_levels": {"about": "Transitions between the charges that count, in eV above the perfect crystal's valence edge, so with no shallow, hydrogen-like ones. HSE06 has only the charges that r²SCAN makes stable, or nearly so, in or near its gap, at the core or in the crystal. The core's are given only within the window in which the clean core stays neutral, as judged by the clean array's bands and by opening a bond to trap two carriers. Here it's narrowed by a deeper trap, which separate runs found by relaxing a guest's charged form without the guest.", "r²SCAN": {"crystal's_gap": 1.85, "in_the_perfect_crystal": {"+3/+1": 0.11, "+1/−2": 0.65, "−2/−3": 0.9}, "window": [0.45, 0.92], "at_the_core": {"−1/−3": 0.84}, "binding_eV_with_the_Fermi_level_at_the_window's_ends": [1.91, 2.19]}, "HSE06": {"crystal's_gap": 2.23, "in_the_perfect_crystal": {"+3/+1": 0.37, "+1/−2": 1.01, "−2/−3": 1.12}, "window": [0.52, 1.25], "at_the_core": {"−1/−3": 1.16}, "binding_eV_with_the_Fermi_level_at_the_window's_ends": [1.47, 2.26]}}, "by_place": {"about": "r²SCAN's binding at each unlike place that it relaxed, with the charge −3 there and in the perfect crystal. A vacancy that hopped has no volume here.", "columns": ["x from the core's middle (Å)", "y", "the clean site's volume (% over the crystal's)", "nearest atoms", "binding (eV)"], "rows": [[-0.6, 0.7, 4.0, "4 P at 2.07–2.46 Å from the defect's middle", 2.19], [0.8, 0.7, 3.7, "4 P at 2.05–2.37 Å from the defect's middle", 2.1], [-0.5, 0.6, 4.0, "4 P at 1.63–2.46 Å from the defect's middle", 1.87], [0.2, -2.6, -1.0, "4 P at 1.98–2.32 Å from the defect's middle", 1.29], [-10.9, -8.8, 0.0, "4 P at 2.13–2.16 Å from the defect's middle", 0.04, "between the dislocations"], [1.1, -3.4, null, "3 Ga + 1 P at 1.89–2.55 Å from the defect's middle", -0.75]]}, "structures_in_r²SCAN": {"about": "Of the main states. Atoms are given in Å from the middle of the defect, with z along the line, and at the core y normal to {111}. The crystal's nearest neighbours are 2.36 Å apart.", "clean_core": {"period_ang": 7.71, "in_7.71_ang_of_line": {"rings_of_3_4_5_or_7_atoms": {"5": 4, "7": 8}, "atoms_without_their_four_usual_neighbours": {"P bonded to 3 Ga and 1 P": 4}}, "shortest_and_longest_bonds_ang": {"Ga–P": [2.29, 2.49], "P–P": [2.25, 2.25]}, "least_and_greatest_bond_angle_deg": [93, 133]}, "at_the_core": {"ang_from_the_core's_middle": 0.6, "side": "level with its middle", "nearest_atoms": "2 P + 2 Ga at 1.90–2.46 Å from the defect's middle", "moment_added_to_the_cell_muB": 0.0, "charge_correction_eV": 0.06, "atoms": ["P 0.17 0.10 -1.89", "P -1.70 0.12 1.23", "Ga 0.93 0.93 1.65", "Ga 0.57 -2.21 -0.93", "Ga -2.93 0.96 -0.65", "P -1.95 -0.03 -2.59", "P 3.23 0.13 1.03", "Ga -2.39 -2.17 1.21", "P 1.59 -2.96 1.14", "P -1.53 -3.13 -0.74", "P 0.72 3.26 1.24", "P 1.29 -0.08 -3.80", "Ga 0.76 -2.30 3.26", "P 1.29 -0.02 3.90", "Ga -0.39 4.04 -0.80"]}, "in_the_perfect_crystal": {"nearest_atoms": "4 P at 2.15–2.33 Å from the defect's middle", "ang_off_its_site": 0.0, "host_atoms_that_moved_over_0.3_bonds": 0, "moment_added_to_the_cell_muB": 1.0, "charge_correction_eV": 0.26, "atoms": ["P 0.02 2.15 -0.04", "P -2.02 -0.74 -0.04", "P 1.04 -0.73 1.75", "P 1.09 -0.77 -1.91", "Ga -1.05 3.08 1.81", "Ga -3.26 -0.04 1.81", "Ga 0.06 -0.04 3.74", "Ga 3.23 -0.04 1.95", "Ga 1.11 -3.04 1.95", "Ga 2.12 3.13 0.00", "Ga -3.30 -0.04 -1.84", "Ga -2.25 -3.04 0.00", "Ga -1.06 3.13 -1.84", "Ga 1.08 -3.11 -1.89", "Ga 3.30 0.02 -1.89", "Ga -0.02 0.01 -3.82"]}}, "notes_on_the_results": {"doubts": ["In r²SCAN the clean cell would itself take up charge at that Fermi level, so the neutral line isn't the true reference there."]}, "run_times": ["r²SCAN relaxation of the host alone in the dipole's cell, with a search for lower electronic states, in our DFT code (576 atoms): 44 s on one H200.", "a search of a defect's sites and shapes, with the learned potential PET-MAD, 2 runs (576 atoms): 156 to 327 s each on 16 vCPUs (AMD EPYC).", "r²SCAN relaxation of the defect in the dipole's cell, with a search for lower electronic states, in our DFT code, 33 runs (575 atoms): 44 to 422 s each on one H100.", "relaxations with a learned potential, and not DFT, 23 runs (575 atoms): 3 to 16 s each on one shared H100.", "HSE06 single point of the defect in the dipole's cell, with a search for lower electronic states, in our DFT code, 3 runs (575 atoms): 87 to 96 s each on one H100.", "HSE06 single point of the host alone in the dipole's cell, with a search for lower electronic states, in our DFT code (576 atoms): 79 s on one H200.", "r²SCAN relaxation of carriers that the clean core traps, in the dipole's cell, with a search for lower electronic states, in our DFT code, 2 runs (576 atoms): 50 to 233 s each on one H100.", "HSE06 single point of carriers that the clean core traps, in the dipole's cell, with a search for lower electronic states, in our DFT code (576 atoms): 93 s on one H100.", "dielectric-dependent r²SCAN hybrid single point of the defect in the dipole's cell, with a search for lower electronic states, in our DFT code (575 atoms): 126 s on one H100.", "dielectric-dependent r²SCAN hybrid single point of the host alone in the dipole's cell, with a search for lower electronic states, in our DFT code (576 atoms): 105 s on one H200.", "r²SCAN relaxation of the host alone in the perfect supercell, with a search for lower electronic states, in our DFT code (576 atoms): 35 s on one H200.", "r²SCAN relaxation of the defect in the perfect supercell, with a search for lower electronic states, in our DFT code, 22 runs (575 atoms): 43 to 297 s each on one H100.", "HSE06 single point of the defect in the perfect supercell, with a search for lower electronic states, in our DFT code, 5 runs (575 atoms): 87 to 127 s each on one H100.", "HSE06 single point of the host alone in the perfect supercell, with a search for lower electronic states, in our DFT code (576 atoms): 79 s on one H200.", "dielectric-dependent r²SCAN hybrid single point of the defect in the perfect supercell, with a search for lower electronic states, in our DFT code (575 atoms): 131 s on one H100.", "dielectric-dependent r²SCAN hybrid single point of the host alone in the perfect supercell, with a search for lower electronic states, in our DFT code (576 atoms): 112 s on one H200."]}